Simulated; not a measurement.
{"formula": "PbCd2F8", "space_group": "I-42m", "property": "relaxed structure and formation energy", "method": {"name": "r²SCAN", "program": "dft", "known_error": "On oxides and halides in our tests, it missed measured formation enthalpies by 0.07 eV per atom and volumes by 1% on average. Its competing phases and elements may have used any of our builds. Put on one zero, their energies agreed within 0.13 meV per atom in nine of ten, but about one magnetic run in fifty ended in another state."}, "notes": ["A learned potential took the relaxation's first steps, and DFT finished it. No distortion of lower symmetry was looked for, except any that an order of spins or orbitals brings, so the crystal may be unstable against one.", "The values with spin–orbit coupling rest on a further run, with no atom moved. All the others leave it out. In our tests on four compounds of Pb, formation energies lay 0.12 eV per atom below measured enthalpies on average without the coupling, and 0.03 below with it.", "The hull is built from a list of measured and predicted phases of these elements, in the same method. Most of those were relaxed by a learned potential and then loosely by DFT, which in a few left the potential's cell as it was.", "Without spin–orbit coupling, which lowers free atoms of Tl, Pb, Bi and Po, the cohesive energy is too high.", "A label such as F1 counts that element's sites, in the structure's order.", "The formation energy is relative to fcc Pb, hcp Cd and F₂ molecules.", "Our list of phases has no other structure of this formula, so none was compared.", "The gap of a halide in r²SCAN is typically 25 to 35% too narrow, by our tests."], "structure": {"cell": {"a": 5.181, "c": 11.299}, "sites": [["Pb", "2a", 0, 0, 0], ["Cd", "4e", 0, 0, 0.3236], ["F", "8i", 0.185, 0.185, 0.167], ["F", "8i", 0.2312, 0.2312, 0.4441]], "relaxed_in": "r²SCAN", "before_relaxation": {"source": "a calculated one, made by putting other elements into a structure from the Materials Project or the Crystallography Open Database and relaxing it with the learned potential PET-OMat", "space_group": "I-42m", "cell": {"a": 5.302, "c": 11.418}, "sites": [["Pb", "2a", 0, 0, 0], ["Cd", "4e", 0, 0, 0.3238], ["F", "8i", 0.1851, 0.1851, 0.1683], ["F", "8i", 0.2319, 0.2319, 0.4439]]}}, "values": {"formation_energy_eV_per_atom": -2.293, "energy_above_hull_meV_per_atom": 19, "cohesive_energy_eV_per_atom": 3.38, "band_gap_eV": 2.25, "gap_is_direct": false, "least_direct_gap_eV": 2.71, "density_g_per_cm3": 6.39, "volume_Å3_per_atom": 13.79, "magnetic_order": "none", "formation_energy_with_spin_orbit_eV_per_atom": -2.263, "band_gap_with_spin_orbit_eV": 2.26, "least_direct_gap_with_spin_orbit_eV": 2.73, "dimensions_of_bonding": 3, "is_polar": false, "nearest_neighbours_Å": {"Pb–F": 2.07, "Cd–F": 2.17}, "neighbours": {"Pb": "8 F (4 at 2.07 and 4 at 2.32 Å)", "Cd": "6 F (2 at 2.17, 2 at 2.23 and 2 at 2.31 Å) [CdF₆ octahedron, angles 75 to 102°]", "F1": "2 Cd at 2.23 and 2.31 Å and 1 Pb at 2.32 Å", "F2": "1 Pb at 2.07 Å and 1 Cd at 2.17 Å (Pb–F–Cd 159°)"}, "shortest_distances_of_other_pairs_Å": {"Pb–Cd": 3.66, "Cd–Cd": 3.99}, "lowest_mixture_of_other_formulas": [{"formula": "PbCdF6", "space_group": "R-3", "share_of_atoms": 0.727, "formation_energy_eV_per_atom": -2.244, "structure_is_from": "the Materials Project"}, {"formula": "CdF2", "space_group": "Fm-3m", "share_of_atoms": 0.273, "formation_energy_eV_per_atom": -2.495, "structure_is_from": "the Materials Project"}], "energy_above_that_mixture_meV_per_atom": 19}, "notes_on_the_results": {"notes": ["Through its 8 F, Pb shares edges with 2 Cd, and corners with 8 Cd. Through its 6 F, Cd shares an edge with 1 Pb, and corners with 4 Pb and 4 Cd (Cd–F–Cd 125°).", "No moments survive from a start with parallel spins.", "The band gap is indirect, from a point near k = (0.52, 0, 0) to Γ. The least direct gap lies at Γ. Here k is in the reciprocal axes of the conventional cell."]}, "run_times": {"relaxation_and_ground_state": ["The learned potential PET-MAD, first guess at the structure, which DFT may not use (11 atoms): 10 s on 4 vCPUs (AMD EPYC).", "r²SCAN single point, 3 runs (11 atoms): from 5 s (36 k-points) to 14 s (245 k-points) on 4 vCPUs (Intel Xeon), summing to 30 s.", "r²SCAN relaxation (11 atoms, 75 k-points, 5 steps): 11 s on 4 vCPUs (Intel Xeon).", "r²SCAN single point with band energies, 2 runs (11 atoms, 75 k-points): 10 s (bands at 11 k-points) and 19 s (bands at 62 k-points) on 4 vCPUs (Intel Xeon).", "r²SCAN+SOC single point with band energies (11 atoms, 36 k-points, bands at 10 k-points): 22 s on 4 vCPUs (Intel Xeon).", "Together these used 6.8 vCPU-minutes."]}}